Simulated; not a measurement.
{"formula": "PdPt", "space_group": "Pmmn", "property": "Bader charges", "method": {"name": "r²SCAN, with Bader's analysis of the density", "program": "our DFT code", "known_error": "In our tests on over 100 crystals, our DFT code's and VASP's mean charges of an element differed by 0.01 e in the median, and by about 0.3 e at most, in perchlorates, where our DFT code's match a calculation with all the electrons."}, "notes": ["A Bader charge is not an oxidation state: in a salt it's usually smaller, and in an alloy it also counts how the atoms share the space.", "Our own script averages the atoms' charges, and gives any maximum of the density on a bond between two like atoms of a non-metal or metalloid to those atoms.", "Electrons between the atoms, as in an electride, count as an atom's unless the density has a maximum there.", "The values leave out spin–orbit coupling."], "caution": "The crystal's structure or ground state is in some doubt; see the notes after the results.", "values": {"mean_charges_e": {"Pd": 0.09, "Pt": -0.09}, "mean_basin_volumes_Å3": {"Pd": 14.3, "Pt": 16.0}}, "structure": {"origin_choice": 2, "cell": {"a": 2.773, "b": 3.933, "c": 5.548}, "sites": [["Pd", "2a", 0.25, 0.25, 0.1251], ["Pt", "2a", 0.25, 0.25, 0.6237]], "relaxed_in": "r²SCAN", "starting_structure": "a calculated one from the Alexandria database"}, "ground_state": {"method": "r²SCAN", "program": "our DFT code", "energy_above_hull_meV_per_atom": 15, "magnetic_order": "ferromagnetic"}, "notes_on_the_results": {"notes": ["The remaining notes are on the crystal's structure and ground state.", "The crystal lies 15 meV per atom above another structure of this formula, one from the Materials Project in space group R-3m.", "DFT often gives a metal weak moments that the real one lacks, so this one's may not be real.", "The moments vanish in a run with spin–orbit coupling, so the magnetic order that is given may exist only without it."]}, "run_times": {"this_property": ["Our DFT code, r²SCAN single point with Bader charges (4 atoms, 3,510 k-points, spin-polarised): 18 s on 16 vCPUs (AMD EPYC)."]}}